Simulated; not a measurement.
{"formula": "LaRuGa2", "space_group": "P2_1/m", "property": "plasma frequency and Fermi velocity", "method": {"name": "r²SCAN", "program": "The DFT code and BoltzTraP2 26.3.1", "known_error": "In our tests on 28 metals, its plasma frequencies missed the measured ones by 13% in the median and were mostly too high, most of all in the magnets Fe and FeSn, at 1.7 and 2.6 times the measured."}, "notes": ["BoltzTraP2 interpolated the bands from 1025 irreducible k-points. The sums over the Fermi surface are at 300 K, without spin–orbit coupling. The plasma frequency is Drude's, unscreened. All electrons are taken to have one mean free path λ, which isn't calculated. Correlations that make electrons heavier are left out."], "caution": "The crystal's structure or ground state is in some doubt; see the notes after the results.", "structure": {"cell": {"a": 4.449, "b": 6.867, "c": 5.319, "beta": 106.51}, "sites": [["La", "2e", 0.0368, 0.25, 0.1374], ["Ru", "2e", 0.8562, 0.25, 0.5932], ["Ga", "4f", 0.3963, 0.0587, 0.7021]], "relaxed_in": "r²SCAN", "starting_structure": "a calculated one from the Open Quantum Materials Database"}, "values": {"plasma_frequency_eV": 2.94, "rms_fermi_velocity_1e5_m_per_s": 4.02, "resistivity_times_mean_free_path_1e-16_ohm_m2": 24.5, "lowest_plasma_frequency_eV": 2.72, "highest_plasma_frequency_eV": 3.05, "resistivity_times_mean_free_path_along_best_axis_1e-16_ohm_m2": 23.9, "resistivity_times_mean_free_path_along_worst_axis_1e-16_ohm_m2": 25.5}, "ground_state": {"method": "r²SCAN", "program": "dft", "energy_above_hull_meV_per_atom": 27, "magnetic_order": "none"}, "notes_on_the_results": {"notes": ["The plasma frequency is 3.05 eV along b, 3.04 at 11° from the normal to the ab plane and 2.72 at 11° from a, with a root mean square of 2.94. On their own k-mesh, these sums have 0.40 states per eV and atom at the Fermi level.", "The resistivity times λ is 23.9 × 10⁻¹⁶ Ω m² along b, 24.2 at 9° from [101] and 25.5 at 19° from [10−1], with a harmonic mean of 24.5.", "The remaining notes are on the crystal's structure and ground state.", "The crystal lies 27 meV per atom above another structure of this formula, one from OQMD in space group Pnma."]}, "run_times": {"this_property": ["r²SCAN single point with band energies, 5 runs (8 atoms, 280 k-points): from 10 s (bands at 150 k-points) to 24 s (bands at 1,025 k-points) on 16 vCPUs (AMD EPYC), summing to 68 s.", "BoltzTraP2, band interpolation and Boltzmann transport, 3 runs (8 atoms, 5 bands): from 3 s (150 irreducible k-points) to 7 s (1,025 irreducible k-points) on 4 vCPUs (AMD EPYC), summing to 14 s.", "Together these used 19 vCPU-minutes."]}}